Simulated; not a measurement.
{"formula": "SmRh3C", "space_group": "Pm-3m", "property": "electron–phonon coupling and superconductivity", "method": {"name": "Harmonic phonons and their coupling to the electrons by linear response in r²SCAN, without spin–orbit coupling, and then the isotropic Eliashberg equations, with an assumed μ* of 0.13, the conventional value (arXiv:cond-mat/9604124), which we take at the phonons' root mean square energy", "program": "our DFT code", "known_error": "In our tests on 39 superconductors it gave 0.3 to 5.5 times the measured transition temperature, and typically 1.3 times, on 20 its λ was typically 1.5 times the value inferred from experiment, and a few metals that hardly superconduct, or don't, got transitions of up to 12 K, but no crystal in those tests has 4f moments."}, "notes": ["The mesh of phonons stands for a supercell 13 Å wide. The electrons' smearing of 0.4 eV, with which the phonons were calculated, can hide a weak charge-density wave. For the sums over the Fermi surface, the phonons and their coupling were interpolated onto a much denser mesh.", "The 4f moments of Sm, which would break the pairs and could remove any transition, are left out.", "A transition temperature of zero means that none was found down to 0.1 K.", "The remaining notes are on the crystal's structure and ground state.", "Sm is calculated as trivalent, with its 4f electrons held in the core, so their moment and levels are left out. Its PAW file is pslibrary's, regenerated with an added f projector that was set by agreement with VASP."], "caution": "Some of these results are doubtful; see the notes after them.", "values": {"electron_phonon_coupling_lambda": 0.19, "lambda_by_the_element_that_moves": {"Sm": 0.04, "Rh": 0.12, "C": 0.03}, "three_lowest_branches_share_of_lambda_percent": 27, "most_strongly_coupled_share_of_the_zone_that_gives_half_of_lambda_percent": 9, "superconducting_temperature_without_4f_moments_K": 0.0, "superconducting_temperature_at_other_mu_star_without_4f_moments_K": {"0.10": 0, "0.16": 0}, "superconducting_temperature_anisotropic_without_4f_moments_K": 0.0, "sommerfeld_coefficient_with_phonon_enhancement_mJ_per_K2_per_mol_of_formula_units": 1.7, "states_of_both_spins_at_fermi_level_per_eV_per_atom": 0.12, "plasma_energy_eV": 2.5, "root_mean_square_fermi_speed_1e6_m_per_s": 0.53, "coupling_weighted_logarithmic_mean_phonon_energy_meV": 16, "coupling_weighted_root_mean_square_phonon_energy_meV": 25, "lambda_times_mean_square_phonon_energy_meV2": 110, "phonon_energy_below_which_half_of_lambda_lies_meV": 16, "highest_phonon_energy_meV": 73}, "structure": {"cell": {"a": 4.18}, "sites": [["Sm", "1a", 0, 0, 0], ["Rh", "3c", 0, 0.5, 0.5], ["C", "1b", 0.5, 0.5, 0.5]], "relaxed_in": "r²SCAN", "starting_structure": "a calculated one from the Materials Project"}, "ground_state": {"method": "r²SCAN", "program": "our DFT code", "energy_above_hull_meV_per_atom": 0, "magnetic_order_without_4f_moments": "none"}, "notes_on_the_results": {"notes": ["With an eighth of the points on the mesh for the Fermi surface, λ comes out 3% higher. The full mesh's density of states is within 3% of the converged one. The phonons' own mesh wasn't refined. The phonons were calculated directly at none of the wavevectors that would double the primitive cell, so an instability there could be missed."]}, "run_times": {"this_property": ["Our DFT code, r²SCAN single point, 2 runs (5 atoms): 5 s (128 k-points) and 7 s (1,372 k-points) on 4 vCPUs (Intel Xeon).", "Our DFT code, r²SCAN relaxation (5 atoms, 500 k-points, 4 steps): 8 s on 4 vCPUs (Intel Xeon).", "Our DFT code, r²SCAN DFPT electron–phonon coupling with its ground state, Boltzmann resistivity and Eliashberg equations (5 atoms, 9×9×9 k-mesh, 3×3×3 q-mesh, 24×24×24 fine k- and q-mesh): 14 min on 16 vCPUs (Intel Xeon).", "Together these used 3.9 vCPU-hours."]}}